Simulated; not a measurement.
{"formula": "Ba2YTaO6", "space_group": "Fm-3m", "property": "relaxed structure and ground state", "method": {"name": "PBE0", "program": "dft", "in_general": "The crystal is relaxed with density functional theory in a plane-wave PAW code, using PBE0, a hybrid functional with a quarter of exact exchange, with spin. DFT starts from a learned potential's guess (PET-MAD or PET-OMat) where that lies near the starting structure, and from the starting structure too where the guess goes far. A few collinear magnetic orders are tried wherever a moment survives, and the relaxation keeps the starting symmetry unless such an order lowers it. All this is at 0 K, for perfectly ordered crystals, without zero-point energy, spin–orbit coupling, a Hubbard U or long-range dispersion forces. Here r²SCAN relaxes each crystal first and searches its magnetic orders. PBE0 then relaxes it again on a coarser k-mesh, and its energy is corrected to the usual mesh by the change that r²SCAN shows between the two. In HSE06, where we tested it, that leaves an error of about 2 meV per atom in an insulator, and up to 20 in a metal. Where both functionals give a crystal no moments and a gap of over 0.15 eV, and r²SCAN shows that the coarser mesh displaces its structure, that is corrected in the same way."}, "values": {"volume_Å3_per_atom": 15.04, "density_g_per_cm3": 7.07, "formation_energy_eV_per_atom": -3.316, "band_gap_eV": 5.75, "least_direct_gap_eV": 5.75, "magnetic_order": "none"}, "structure": {"cell": {"a": 8.442}, "sites": [["Ba", "8c", 0.25, 0.25, 0.25], ["Y", "4a", 0, 0, 0], ["Ta", "4b", 0.5, 0.5, 0.5], ["O", "24e", 0.2643, 0, 0]], "relaxed_in": "PBE0", "starting_structure": "a calculated one from the Materials Project", "before_relaxation": {"space_group": "Fm-3m", "cell": {"a": 8.545}, "sites": [["Ba", "8c", 0.25, 0.25, 0.25], ["Y", "4a", 0, 0, 0], ["Ta", "4b", 0.5, 0.5, 0.5], ["O", "24e", 0.2644, 0, 0]]}}, "notes_on_the_results": {"notes": ["Relaxed Ba₂YTaO₆: space group Fm-3m, 10 atoms in the primitive cell, 15.04 Å³ per atom, 7.07 g/cm³", "Neighbours: Ba has 12 O at 2.99 Å [BaO₁₂ cuboctahedron]. Y has 6 O at 2.23 Å [YO₆ octahedron]. Ta has 6 O at 1.99 Å [TaO₆ octahedron]. O has 1 Ta at 1.99 Å, 1 Y at 2.23 Å and 4 Ba at 2.99 Å. The shortest Ba–Y distance is 3.66 Å and Ba–Ta 3.66 Å.", "Formation energy: −3.316 eV per atom, from bcc Ba (space group Im-3m), hcp Y (space group P6_3/mmc, ferromagnetic in the lowest state that our search found in PBE0, unlike the real metal), bcc Ta (space group Im-3m) and O₂ molecules.", "Magnetism: no moments.", "r²SCAN had relaxed the crystal to 15.13 Å³ per atom.", "Band gap (PBE0): 5.75 eV, direct, at Γ. On this structure r²SCAN's gap is 4.02 eV, and direct."]}, "run_times": {"this_calculation": ["The learned potential PET-MAD, first guess at the structure, which DFT may not use (10 atoms): 11 s on 4 vCPUs (Intel Xeon).", "r²SCAN single point, 4 runs (10 atoms): from 3 s (3×3×3 k-mesh) to 11 s (7×7×7 k-mesh) on 4 vCPUs, summing to 24 s.", "r²SCAN relaxation (10 atoms, 4×4×4 k-mesh, 4 steps): 11 s on 4 vCPUs (Intel Xeon).", "PBE0 relaxation (10 atoms, 3×3×3 k-mesh, 4 steps): 15 s on 16 vCPUs (AMD EPYC).", "r²SCAN single point with band energies, 2 runs (10 atoms, 4×4×4 k-mesh): 3 s (bands at 2 k-points) and 5 s (bands at 32 k-points) on 4 vCPUs (AMD EPYC).", "PBE0 single point (10 atoms, 4×4×4 k-mesh): 7 s on 16 vCPUs (AMD EPYC).", "Together these used 9.5 vCPU-minutes."]}}